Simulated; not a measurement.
{"formula": "K2TlRh3F12", "space_group": "R-3m", "property": "orbital make-up of the electronic states", "method": {"name": "r²SCAN, with Löwdin's projections of the states", "program": "our DFT code", "known_error": "In our tests on 61 crystals, our DFT code and VASP agreed within 0.05 eV on a centre and 1 point on a share nine times in ten, but another choice of orbitals often changes a share by 10 to 60% of itself, and typically moves a centre by 0.1 eV, or by 0.3 for an early metal's d and 0.7 for a metal's p."}, "notes": ["Our DFT code projects the states on free atoms' orbitals, made orthogonal by Löwdin's method, and our own script averages over energy, so counts and shares are approximate.", "A shell's centre is the mean energy of the middle 80% of its filled states, over all its element's atoms, and its marks are the means around their 10% and 90% points. Its count includes its share of the bonds, so a formally empty shell has one too.", "What a shell has below the lowest energy that is counted, as in the 2s bands of N, O and F, is left out, so its count can be short.", "Energies are from the valence-band top, and states are counted down to −12 eV, or −17 for K 3p and Tl 6s. A shell may have gaps between its marks, so its centre is a mean and needn't be a level. Weight in a distant band can pull a mark far out, and the centre too.", "The shares of the highest filled and the lowest empty state are means over any states that are degenerate with them. Those within 0.3 eV can differ, since a flatter band nearby can outweigh that state.", "The rest of the states lies in shells that aren't named, such as most elements' outer s, or in no orbital, as between the atoms. Most metals' empty p shells aren't projected on, so their neighbours' counts and shares take in part of that weight.", "These states are calculated without spin–orbit coupling, which would split Tl 6p.", "The remaining notes are on the crystal's structure and ground state.", "In our tests on compounds of Rh, Ir, Pd, Pt or Au with oxygen or a halogen, the gap in r²SCAN was typically 30 to 50% narrower than HSE06's, which may itself be too wide."], "values": {"filled_shells": {"K 3p": {"electrons_per_atom": 6.0, "centre_eV": -12.09, "lower_mark_eV": -12.1, "upper_mark_eV": -12.0}, "Tl 6s": {"electrons_per_atom": 1.9, "centre_eV": -2.32, "lower_mark_eV": -5.6, "upper_mark_eV": -0.3}, "Tl 6p": {"electrons_per_atom": 0.4, "centre_eV": -3.86, "lower_mark_eV": -6.0, "upper_mark_eV": -0.6}, "Rh 4d": {"electrons_per_atom": 7.1, "centre_eV": -2.24, "lower_mark_eV": -6.7, "upper_mark_eV": -0.3}, "F 2p": {"electrons_per_atom": 5.6, "centre_eV": -4.49, "lower_mark_eV": -6.8, "upper_mark_eV": -2.1}}, "shares_within_0.3_eV_of_the_valence_band_top_percent": {"Rh 4d": 61, "F 2p": 32, "Tl 6s": 5, "the rest": 2}, "shares_within_0.3_eV_of_the_conduction_band_bottom_percent": {"Rh 4d": 72, "F 2p": 21, "the rest": 7}, "shares_of_the_highest_filled_state_percent": {"Rh 4d": 53, "F 2p": 36, "Tl 6s": 7, "the rest": 4}, "shares_of_the_lowest_empty_state_percent": {"Rh 4d": 73, "F 2p": 20, "the rest": 7}}, "structure": {"cell": {"a": 7.325, "c": 18.51}, "sites": [["K", "6c", 0, 0, 0.3735], ["Tl", "3a", 0, 0, 0], ["Rh", "9d", 0.5, 0, 0.5], ["F", "18h", 0.1367, 0.8633, 0.1449], ["F", "18h", 0.1366, 0.8634, 0.7295]], "relaxed_in": "r²SCAN", "starting_structure": "a calculated one from the Alexandria database"}, "ground_state": {"method": "r²SCAN", "program": "our DFT code", "energy_above_hull_meV_per_atom": 30, "magnetic_order": "none"}, "notes_on_the_results": {"notes": ["The highest energy at which K 3p holds most of the states is −11.99 eV, and the next band begins 2.60 eV above that."]}, "run_times": {"this_property": ["Our DFT code, r²SCAN single point with density of states (18 atoms, 4×4×4 k-mesh, 9×9×9 k-mesh for the density of states): 22 s on 16 vCPUs (Intel Xeon)."]}}